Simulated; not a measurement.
{"formula": "Na2BaAu4", "space_group": "I4/mmm", "property": "band gap", "method": {"name": "HSE06, without phonons or spin–orbit coupling", "program": "dft", "known_error": "In our tests HSE06 closed several narrow gaps, of up to 0.3 eV, and an optical one of 0.75 eV. A zero can also be false where the real crystal has a lower symmetry."}, "values": {"band_gap_eV": 0.0, "band_gap_with_spin_orbit_eV": null}, "structure": {"cell": {"a": 7.649, "c": 5.503}, "sites": [["Na", "4d", 0, 0.5, 0.25], ["Ba", "2a", 0, 0, 0], ["Au", "8h", 0.3059, 0.3059, 0]], "relaxed_in": "r²SCAN", "starting_structure": "a calculated one from the Alexandria database"}, "ground_state": {"method": "r²SCAN", "program": "dft", "energy_above_hull_meV_per_atom": 17, "band_gap_eV": 0.0, "band_gap_with_spin_orbit_eV": 0.0, "magnetic_order": "none"}, "notes_on_the_results": {"notes": ["HSE06 with spin–orbit coupling wasn't run, since so plain a metal would have no gap with it either."]}, "run_times": {"this_property": ["HSE06 single point with band energies (7 atoms, 5×5×5 k-mesh, bands at 7 k-points): 39 s on 16 vCPUs (Intel Xeon)."]}}